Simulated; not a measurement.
{"formula": "Zn2(HPO3)2·5H2O", "space_group": "P-1", "property": "band gap under pressure", "method": {"name": "r²SCAN, from cells of slightly less and more volume with the shape and atoms relaxed, at 0 K", "program": "dft", "known_error": "In our tests of r²SCAN on nine mostly stiff crystals without moments, the gap's dE/d ln V was on average 1.0 eV from the measured one and its dE/dP 7 meV per GPa, though a soft crystal's error per GPa can be many times that."}, "notes": ["The remaining notes are on the crystal's structure and ground state.", "The gap in r²SCAN is typically 20 to 30% too narrow, by our tests."], "values": {"gap_slope_with_pressure_meV_per_GPa": 61.3, "gap_slope_with_log_volume_eV": -1.52, "least_direct_gap_slope_with_log_volume_eV": -1.55, "hydrostatic_bulk_modulus_GPa": 24.8}, "structure": {"cell": {"a": 7.474, "b": 7.585, "c": 9.42, "alpha": 88.95, "beta": 89.93, "gamma": 85.75}, "sites": [["Zn", "1a", 0, 0, 0], ["Zn", "1h", 0.5, 0.5, 0.5], ["Zn", "2i", -0.0023, 0.4998, 0.2496], ["H", "2i", 0.0393, 0.0843, 0.2595], ["H", "2i", 0.0301, 0.879, 0.2728], ["H", "2i", 0.2316, 0.1124, 0.4813], ["H", "2i", 0.2397, 0.2333, 0.9475], ["H", "2i", 0.2443, 0.7376, 0.6046], ["H", "2i", 0.3399, 0.0556, 0.9004], ["H", "2i", 0.4036, 0.6623, 0.978], ["H", "2i", 0.4052, 0.398, 0.7613], ["H", "2i", 0.3877, 0.0493, 0.1619], ["H", "2i", 0.387, 0.6015, 0.2489], ["H", "2i", 0.425, 0.8116, 0.658], ["H", "2i", 0.468, 0.9044, 0.2663], ["P", "2i", 0.1375, 0.2794, 0.4864], ["P", "2i", 0.2287, 0.6061, 0.9872], ["O", "2i", 0.0053, 0.7187, 0.6333], ["O", "2i", 0.0535, 0.2892, 0.6344], ["O", "2i", 0.0779, 0.9731, 0.2139], ["O", "2i", 0.094, 0.7562, 0.9479], ["O", "2i", 0.2184, 0.4587, 0.8767], ["O", "2i", 0.2137, 0.5341, 0.1395], ["O", "2i", 0.2586, 0.1076, 0.9733], ["O", "2i", 0.2601, 0.424, 0.4538], ["O", "2i", 0.3741, 0.7319, 0.5915], ["O", "2i", 0.4917, 0.0175, 0.2218], ["O", "2i", 0.4921, 0.6436, 0.2971]], "relaxed_in": "r²SCAN", "starting_structure": "a measured one from the Crystallography Open Database"}, "ground_state": {"method": "r²SCAN", "program": "dft", "energy_above_hull_meV_per_atom": 10, "band_gap_eV": 5.73, "magnetic_order": "none"}, "notes_on_the_results": {"notes": ["With 2% less and more volume (steps of 0.02 in ln V), and the shape and atoms relaxed, the pressure changes by +0.51 and −0.48 GPa, which is a bulk modulus of 24.8 GPa. Each 1% of volume changes a by 0.41%, b by 0.34% and c by 0.20%, and the angles too.", "The r²SCAN gap changes by +27 meV when squeezed and by −34 meV when stretched, so dE/d ln V is −1.52 eV and dE/dP is 61.3 meV per GPa.", "The least direct gap changes by +28 meV when squeezed and by −34 meV when stretched, so its dE/d ln V is −1.55 eV and its dE/dP is 62.4 meV per GPa."]}, "run_times": {"this_property": ["r²SCAN relaxation in a fixed cell, 11 runs (54 atoms, 72 k-points): from 24 s (1 step) to 1.7 min (7 steps) on 16 vCPUs (AMD EPYC), summing to 9.5 min.", "r²SCAN single point with band energies, 3 runs (54 atoms, 3×3×3 k-mesh, bands at 50 k-points): 15 to 28 s each on 16 vCPUs (AMD EPYC), summing to 69 s.", "Together these used 2.8 vCPU-hours."]}}